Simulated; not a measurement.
{"formula": "Gd3Am2O10", "space_group": "C2/m", "property": "magnetic ground state among collinear orders", "method": {"name": "r²SCAN", "program": "dft", "known_error": "On compounds of Ce, Yb and the actinides in our tests, it told rightly whether a magnet has a net moment or is an antiferromagnet in 29 of 41, and gave moments to 30 of 43 that have no magnetic order."}, "notes": ["The moments are spins alone, and a site's is that within a sphere whose radius is about 0.4 of its atom's shortest bond.", "A label such as Gd1 counts that element's sites, in the structure's order.", "The values with spin–orbit coupling rest on a further run, with no atom moved and the spins started along c. All the others leave it out.", "The polarisation is averaged over about 0.1 eV.", "Nearly all the compounds of Am from which the hull is built are copies of like elements' compounds, so a missing competing phase is likelier than usual.", "A partly filled 5f shell has several states in r²SCAN, and a calculation can end in one that is up to 0.1 eV per atom above the lowest, with another gap and another ranking of the magnetic orders. In our tests against measurement, r²SCAN bound trivalent americium too weakly, by about 0.8 eV for each Am atom, and tetravalent by 0.4. So it can make americium divalent where it really isn't.", "The moments on americium are the spins alone, without the orbital moment, which opposes the spin and is usually as large or larger. The real moments on americium, and their order, may be quite different, or they may vanish.", "r²SCAN can give a metal moments that are too large, or that the real one lacks, and can choose the wrong order."], "caution": "Some of these results are doubtful; see the notes after them.", "values": {"magnetic_order": "ferromagnetic", "kind_of_order_is_decided_in_this_method": true, "net_moment_μB_per_formula_unit": 28.0, "magnetisation_T": 1.69, "site_moments_μB": {"Gd1": 6.86, "Gd2": 6.86, "Am": 4.04, "O1": -0.24, "O2": -0.21, "O3": -0.16}, "spin_polarisation_at_fermi_level_percent": 100, "whole_band_gap_of_the_insulating_spin_eV": 2.91, "with_spin_orbit": {"sizes_of_spin_moments_μB": {"Gd": 6.83, "Am": 3.76, "O": 0.17}, "net_spin_moment_μB_per_formula_unit": 27.65}, "without_it_on_the_same_k_points": {"sizes_of_spin_moments_μB": {"Gd": 6.86, "Am": 4.04, "O": 0.2}, "net_spin_moment_μB_per_formula_unit": 28.0}, "list_of_orders": [{"order": "parallel spins", "energy_meV_per_magnetic_atom": 0}, {"order": "spins opposed in none of the Am–Am pairs at 3.80 Å, none at 3.85 Å, none at 5.38 Å, all of the Gd1–Gd2 pairs at 3.81 Å and all of the Am–Gd1 pairs at 3.74 Å", "energy_meV_per_magnetic_atom": 9.1}, {"order": "spins opposed in none of the Am–Am pairs at 3.80 Å, none at 3.85 Å, 1/3 at 5.38 Å, half of the Gd1–Gd2 pairs at 3.81 Å and half of the Am–Gd1 pairs at 3.74 Å", "energy_meV_per_magnetic_atom": 12.4}, {"order": "Am opposed to Gd (spins opposed in none of the Am–Am pairs at 3.80 Å, none at 3.85 Å, none at 5.38 Å, none of the Gd1–Gd2 pairs at 3.81 Å and all of the Am–Gd1 pairs at 3.74 Å)", "energy_meV_per_magnetic_atom": 32}, {"order": "spins opposed in all of the Am–Am pairs at 3.80 Å, none at 3.85 Å, none at 5.38 Å, all of the Gd1–Gd2 pairs at 3.81 Å and all of the Am–Gd1 pairs at 3.74 Å", "energy_meV_per_magnetic_atom": 49}]}, "structure": {"cell": {"a": 11.86, "b": 5.372, "c": 8.408, "beta": 133.71}, "sites": [["Gd", "2a", 0, 0, 0], ["Gd", "4i", 0.3972, 0, 0.5956], ["Am", "4i", 0.1995, 0, 0.7994], ["O", "4h", 0, 0.2304, 0.5], ["O", "8j", 0.1071, 0.2493, 0.8957], ["O", "8j", 0.2039, 0.2593, 0.2909]], "relaxed_in": "r²SCAN", "starting_structure": "a guess, made by putting other elements into another crystal's structure, with its cell estimated from like compounds, by learned potentials and a fit to DFT's volumes"}, "ground_state": {"method": "r²SCAN", "program": "dft", "energy_above_hull_meV_per_atom": 36}, "notes_on_the_results": {"notes": ["By their coarse meshes of k-points, the list's energies can be several meV off.", "Another structure of this formula, one built by analogy with a form of La₃U₂O₁₀, in space group P-1, lies 18 meV per atom below the crystal.", "This is the lowest state found from 28 collinear starts. The list's distances and energies, per Gd or Am atom, are from rougher runs with fewer k-points, on the structure relaxed from parallel spins. With the two compared states relaxed and with the full k-points, the best other state lies 8.9 meV per Gd or Am atom higher. The list leaves out further states, from +21 up.", "It is a half-metal, with its gap in the minority spin. r²SCAN puts the filled 5f levels of americium too high and the empty ones too low, which can close a gap, and then makes its magnetic order and spin polarisation unreliable. Such salts are usually insulators, so the real crystal may well have a gap."]}}